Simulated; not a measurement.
{"series": "Na through graphene with a single C vacancy, under biaxial tension", "what_changes": "the strain", "about": "These values are gathered from the members' own records, and the series may have further members that aren't given here. A pair of members is compared in the methods that have both. The methods disagree on it if two put it in opposite orders, each by more than any stated margin, and it's otherwise too close to tell if one is within that margin. Signs are counted likewise. A percentage is null where the mean size is within the margin. Agreement between methods doesn't show that they're right.", "quantities": [{"quantity": "the barrier for one neutral atom to pass through, from where it lands on the upper face (0 where it falls into the opening; a low one can hide a deep trap, as it leaves out the energy to get away), in eV", "methods_and_checks": ["Plane-wave PAW DFT in our DFT code, on a neutral, free-standing sheet. r²SCAN+rVV10 (in TaS₂ and NbS₂, rev-vdW-DF2) relaxed the minima and paths, which the learned potential PET-MAD-S 1.6 proposed, and the other functionals are single points at its structures. The barriers are unchecked, as we found no measured one for a metal's passage through a known opening. Against related measurements, mostly on supported sheets or bulk crystals, r²SCAN+rVV10 missed two of our marks. Taking a top under the free atom's energy plus 0.3 eV as passable, it gave 4 of 5 reported outcomes (3 of them inferred with DFT's help), but not the only one that was blocked, Au at bilayer silica. For K on graphene it gave a binding 46% (0.46 eV) stronger, and a height just over 7% lower, than those on graphite, against marks of 25% and 7%. It met our marks on 6 bond lengths in graphene's holes (1.2% off on average; 4 are EXAFS fits of N-doped carbon powders) and on adatoms' sites and magnetism (5 of 6 right, but not Co's site). The search can miss a lower path or minimum. A second one, with other random starts and twice the effort, moved 5 of 58 random cases' barriers by over 0.1 eV: one down by 0.4 eV (53%), and four up by 8 to 14%. Another learned potential led DFT to a barrier over 0.1 eV lower in 2 of 27 (by 4 to 5%), and to such a deeper minimum in 1 of 28 (by 7% of its binding). Cells about twice as large moved 10 barriers by 0.05 eV on average (1.5% of their mean, but 45% of the smallest), and their binding energies by up to 7%, though the cases that depend most on the k-mesh weren't among them. In 4 cases VASP, on the same structures, differed by up to 0.02 eV in the barrier (at most 8%) and up to 0.13 eV in the binding energy (29% of that one)."], "members": [{"member": "0%", "r²SCAN+rVV10": 5.64, "HSE06+rVV10": 5.94, "rev-vdW-DF2": 5.75, "RPBE": 5.79}, {"member": "2%", "note": "In r²SCAN+rVV10 the cell's moment is 3 μB at the upper landing and 1 at the top, so the barrier assumes that the spin changes freely on the way. At the top an electronic state lies 0.19 eV under the one that the band followed. Its energy is given, though the structure isn't that state's own saddle.", "r²SCAN+rVV10": 4.95, "HSE06+rVV10": 5.07, "rev-vdW-DF2": 4.89, "RPBE": 5.0}, {"member": "4%", "r²SCAN+rVV10": 3.93, "HSE06+rVV10": 3.93, "rev-vdW-DF2": 4.12, "RPBE": 4.34}, {"member": "6%", "note": "In r²SCAN+rVV10 the cell's moment is 3 μB at the upper landing and 1 at the top, so the barrier assumes that the spin changes freely on the way. At the top an electronic state lies 0.18 eV under the one that the band followed. Its energy is given, though the structure isn't that state's own saddle.", "r²SCAN+rVV10": 3.06, "HSE06+rVV10": 3.03, "rev-vdW-DF2": 3.22, "RPBE": 3.4}], "agreement": {"margin": 0.1, "all methods": {"on_each_member's_sign": {"agree": 4, "disagree": 0}, "on_each_pair's_order": {"agree": 6, "disagree": 0}}, "HSE06+rVV10 against r²SCAN+rVV10": {"on_each_member's_sign": {"agree": 4, "disagree": 0}, "on_each_pair's_order": {"agree": 6, "disagree": 0}, "mean_difference": 0.0975, "mean_absolute_difference_as_percent_of_the_mean_size": 2.6, "mean_absolute_difference_in_changes_between_members_as_percent_of_their_mean_size": 12.7}, "rev-vdW-DF2 against r²SCAN+rVV10": {"on_each_member's_sign": {"agree": 4, "disagree": 0}, "on_each_pair's_order": {"agree": 6, "disagree": 0}, "mean_difference": 0.1, "mean_absolute_difference_as_percent_of_the_mean_size": 3.0, "mean_absolute_difference_in_changes_between_members_as_percent_of_their_mean_size": 9.1}, "RPBE against r²SCAN+rVV10": {"on_each_member's_sign": {"agree": 4, "disagree": 0}, "on_each_pair's_order": {"agree": 6, "disagree": 0}, "mean_difference": 0.237, "mean_absolute_difference_as_percent_of_the_mean_size": 5.4, "mean_absolute_difference_in_changes_between_members_as_percent_of_their_mean_size": 14.5}}}, {"quantity": "the atom's binding energy in the deepest minimum that was found at the opening with the sheet's atoms in their places, from the free atom (positive where it binds), in eV", "methods_and_checks": ["Plane-wave PAW DFT in our DFT code, on a neutral, free-standing sheet. r²SCAN+rVV10 (in TaS₂ and NbS₂, rev-vdW-DF2) relaxed the minima and paths, which the learned potential PET-MAD-S 1.6 proposed, and the other functionals are single points at its structures. The barriers are unchecked, as we found no measured one for a metal's passage through a known opening. Against related measurements, mostly on supported sheets or bulk crystals, r²SCAN+rVV10 missed two of our marks. Taking a top under the free atom's energy plus 0.3 eV as passable, it gave 4 of 5 reported outcomes (3 of them inferred with DFT's help), but not the only one that was blocked, Au at bilayer silica. For K on graphene it gave a binding 46% (0.46 eV) stronger, and a height just over 7% lower, than those on graphite, against marks of 25% and 7%. It met our marks on 6 bond lengths in graphene's holes (1.2% off on average; 4 are EXAFS fits of N-doped carbon powders) and on adatoms' sites and magnetism (5 of 6 right, but not Co's site). The search can miss a lower path or minimum. A second one, with other random starts and twice the effort, moved 5 of 58 random cases' barriers by over 0.1 eV: one down by 0.4 eV (53%), and four up by 8 to 14%. Another learned potential led DFT to a barrier over 0.1 eV lower in 2 of 27 (by 4 to 5%), and to such a deeper minimum in 1 of 28 (by 7% of its binding). Cells about twice as large moved 10 barriers by 0.05 eV on average (1.5% of their mean, but 45% of the smallest), and their binding energies by up to 7%, though the cases that depend most on the k-mesh weren't among them. In 4 cases VASP, on the same structures, differed by up to 0.02 eV in the barrier (at most 8%) and up to 0.13 eV in the binding energy (29% of that one)."], "members": [{"member": "0%", "r²SCAN+rVV10": 2.19, "HSE06+rVV10": 2.19, "rev-vdW-DF2": 2.1, "RPBE": 1.87}, {"member": "2%", "note": "At the top an electronic state lies 0.19 eV under the one that the band followed. Its energy is given, though the structure isn't that state's own saddle.", "r²SCAN+rVV10": 2.27, "HSE06+rVV10": 2.34, "rev-vdW-DF2": 2.0, "RPBE": 1.71}, {"member": "4%", "r²SCAN+rVV10": 2.34, "HSE06+rVV10": 2.39, "rev-vdW-DF2": 2.25, "RPBE": 1.98}, {"member": "6%", "note": "At the top an electronic state lies 0.18 eV under the one that the band followed. Its energy is given, though the structure isn't that state's own saddle.", "r²SCAN+rVV10": 2.59, "HSE06+rVV10": 2.62, "rev-vdW-DF2": 2.54, "RPBE": 2.23}], "agreement": {"margin": 0.1, "all methods": {"on_each_member's_sign": {"agree": 4, "disagree": 0}, "on_each_pair's_order": {"agree": 4, "disagree": 1, "too_close_to_tell": 1}}, "HSE06+rVV10 against r²SCAN+rVV10": {"on_each_member's_sign": {"agree": 4, "disagree": 0}, "on_each_pair's_order": {"agree": 4, "disagree": 0, "too_close_to_tell": 2}, "mean_difference": 0.0375, "mean_absolute_difference_as_percent_of_the_mean_size": 1.6, "mean_absolute_difference_in_changes_between_members_as_percent_of_their_mean_size": 18.1}, "rev-vdW-DF2 against r²SCAN+rVV10": {"on_each_member's_sign": {"agree": 4, "disagree": 0}, "on_each_pair's_order": {"agree": 4, "disagree": 0, "too_close_to_tell": 2}, "mean_difference": -0.125, "mean_absolute_difference_as_percent_of_the_mean_size": 5.3, "mean_absolute_difference_in_changes_between_members_as_percent_of_their_mean_size": 52.0}, "RPBE against r²SCAN+rVV10": {"on_each_member's_sign": {"agree": 4, "disagree": 0}, "on_each_pair's_order": {"agree": 4, "disagree": 0, "too_close_to_tell": 2}, "mean_difference": -0.4, "mean_absolute_difference_as_percent_of_the_mean_size": 17.0, "mean_absolute_difference_in_changes_between_members_as_percent_of_their_mean_size": 56.7}}}]}